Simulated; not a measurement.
{"formula": "ThRh4B4", "space_group": "P4_2/nmc", "property": "surface energy and work function", "of": {"face": "(0 0 1)", "terminations": ["Th, with Rh2B2 at 1.12 Å beneath it as cut", "Rh2B2, with Rh2B2 at 1.53 Å beneath it as cut"]}, "method": {"name": "r²SCAN on a slab", "program": "dft", "known_error": "In our r²SCAN tests, work functions were 0.2 eV too low on average and up to 0.7 (37 faces of 16 crystals), and five elements' mean surface energies within 21% of measurement; compounds' are untested."}, "notes": ["The surface stress is rough: in our test on one face of a metal, it went from 0.8 to 1.9 N/m with the mesh and the thickness.", "The cut breaks 20.9 Th–B (3.05 to 3.17 Å), 20.9 Th–Rh (3.00 to 3.19 Å), 13.9 Rh–B (2.29 Å) and 13.9 Rh–Rh (2.90 Å) bonds per nm², for the two new faces together.", "The slab's two sides differ, so its energy and stress are their means, and any pair of numbers is in the order of the terminations.", "The slab is bare and stoichiometric. A learned potential (PET-OMat) chose its cut and starting positions, from which r²SCAN relaxed it, with its middle held. A reconstruction may have been missed, and no other thickness was tried.", "The values leave out spin–orbit coupling."], "structure": {"origin_choice": 2, "cell": {"a": 5.362, "c": 7.549}, "sites": [["Th", "2a", 0.75, 0.25, 0.75], ["Rh", "8g", 0.25, 0.0008, 0.6054], ["B", "8g", 0.25, 0.0827, 0.9028]], "relaxed_in": "r²SCAN", "starting_structure": "a calculated one from the Materials Project", "slab": {"atoms": 36, "thickness_A": 15.1, "surface_cell": {"a": 5.36, "b": 5.36, "gamma": 90.0}}}, "values": {"mean_surface_energy_J_per_m2": 1.7, "work_function_eV": [2.11, 4.89], "mean_tensile_surface_stress_averaged_over_directions_N_per_m": 2.1, "outer_atoms_move_out_from_slab_middle_A": [{"Th": -0.22}, {"B": -0.16, "Rh": -0.2}]}, "ground_state": {"method": "r²SCAN", "program": "dft", "energy_above_hull_meV_per_atom": 46, "magnetic_order": "none"}, "notes_on_the_results": {"notes": ["Another cut of this face gives 1.74 J/m²."]}, "run_times": {"this_property": ["The learned potential PET-OMat, first guess at the structure, which DFT may not use (18 atoms): 11 s on 4 vCPUs (AMD EPYC).", "The learned potential PET-OMat, screening and relaxations of candidate slabs, 4 runs: from 78 s (at most 112 atoms, 1 face) to 5.0 min (at most 112 atoms, 12 faces) on 16 vCPUs (AMD EPYC), summing to 12 min.", "r²SCAN relaxation in a fixed cell, 6 runs (cell with vacuum): from 63 s (36 atoms, 49 k-points, 7 steps) to 2.8 min (72 atoms, 25 k-points, 6 steps) on 16 vCPUs (Intel Xeon), summing to 12 min.", "r²SCAN single point, 11 runs: from 19 s (36 atoms, 576 k-points) to 2.5 min (72 atoms, 44 k-points, cell with vacuum) on 16 vCPUs, summing to 11 min.", "Together these used 9.5 vCPU-hours.", "These runs were for 6 cuts of its faces together."]}}